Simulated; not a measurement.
{"formula": "GdPa2O6", "space_group": "Immm", "property": "relaxed structure and formation energy", "method": {"name": "r²SCAN", "program": "dft", "known_error": "On compounds of Pa to Cm in our tests, with or without rVV10, it missed over 50 measured formation enthalpies by 0.07 to 0.08 eV per atom and 147 volumes by 2.2% on average. Its competing phases and elements may have used any of our builds. Put on one zero, their energies agreed within 0.13 meV per atom in nine of ten, but about one magnetic run in fifty ended in another state."}, "notes": ["A learned potential took the relaxation's first steps, and DFT finished it. No distortion of lower symmetry was looked for, except any that an order of spins or orbitals brings, so the crystal may be unstable against one.", "The values with spin–orbit coupling rest on a further run, with no atom moved and the spins started along c. All the others leave it out. With Pa to Cm we haven't tested the coupling's effect on the formation energy against measurement, and it can differ much between functionals and between programs.", "The hull is built from a list of measured and predicted phases of these elements, in the same method. Most of those were relaxed by a learned potential and then loosely by DFT, which in a few left the potential's cell as it was.", "In our tests the cohesive energies of Th to Cm missed by up to 1 eV per atom.", "The states at the Fermi level are averaged over about 0.1 eV.", "A label such as O1 counts that element's sites, in the structure's order.", "Our list of phases has no other structure of this formula, so none was compared.", "Few compounds of Pa have been made, so a missing competing phase is likelier than usual.", "A partly filled 5f shell has several states in r²SCAN, and a calculation can end in one that is up to 0.1 eV per atom above the lowest, with another gap and another ranking of the magnetic orders.", "The moments on protactinium are the spins alone, without the orbital moment, which opposes the spin and is usually as large or larger. The real moments on protactinium, and their order, may be quite different, or they may vanish.", "Protactinium has no stable isotope, so this crystal is radioactive.", "r²SCAN can give a metal moments that are too large, or that the real one lacks, and can choose the wrong order."], "caution": "Some of these results are doubtful; see the notes after them.", "structure": {"cell": {"a": 3.865, "b": 5.439, "c": 11.429}, "sites": [["Gd", "2a", 0, 0, 0], ["Pa", "4i", 0, 0, 0.3349], ["O", "4h", 0, 0.2406, 0.5], ["O", "8l", 0, 0.2545, 0.171]], "relaxed_in": "r²SCAN", "before_relaxation": {"source": "a guess, made by putting other elements into another crystal's structure, and relaxing or resizing it with learned potentials", "space_group": "Immm", "cell": {"a": 3.851, "b": 5.433, "c": 11.448}, "sites": [["Gd", "2a", 0, 0, 0], ["Pa", "4i", 0, 0, 0.3352], ["O", "4h", 0, 0.2401, 0.5], ["O", "8l", 0, 0.2552, 0.1707]]}}, "values": {"formation_energy_eV_per_atom": -3.94, "energy_above_hull_meV_per_atom": 0, "cohesive_energy_eV_per_atom": 7.7, "band_gap_eV": 0.0, "states_at_fermi_level_per_eV_per_atom": 0.36, "unenhanced_sommerfeld_coefficient_mJ_per_K2_per_mol_of_atoms": 0.85, "density_g_per_cm3": 9.89, "volume_Å3_per_atom": 13.35, "magnetic_order": "ferrimagnetic", "kind_of_order_is_decided_in_this_method": false, "net_moment_μB_per_formula_unit": 6.0, "formation_energy_with_spin_orbit_eV_per_atom": -3.957, "band_gap_with_spin_orbit_eV": 0.0, "states_at_fermi_level_with_spin_orbit_per_eV_per_atom": 0.66, "dimensions_of_bonding": 3, "is_polar": false, "nearest_neighbours_Å": {"Pa–O": 2.3, "Gd–O": 2.39}, "neighbours": {"Gd": "8 O at 2.39 Å [GdO₈ cube]", "Pa": "8 O (2 at 2.30, 2 at 2.33 and 4 at 2.35 Å) [PaO₈ cube]", "O1": "2 Pa at 2.30 Å and 2 Gd at 2.39 Å", "O2": "3 Pa (1 at 2.33 and 2 at 2.35 Å) and 1 Gd at 2.39 Å"}, "shortest_distances_of_other_pairs_Å": {"Pa–Pa": 3.77, "Gd–Pa": 3.83, "Gd–Gd": 3.87}, "lowest_mixture_of_other_formulas": [{"formula": "GdPa3O8", "space_group": "Pm-3m", "share_of_atoms": 0.667, "formation_energy_eV_per_atom": -3.919, "structure_is_by_analogy": true}, {"formula": "GdPaO4", "space_group": "I4_1/amd", "share_of_atoms": 0.333, "formation_energy_eV_per_atom": -3.966, "structure_is_from": "the Materials Project"}], "energy_above_that_mixture_meV_per_atom": -6}, "notes_on_the_results": {"notes": ["Through its 8 O, Gd shares edges with 2 Gd and 10 Pa. Through its 8 O, Pa shares edges with 5 Gd and 7 Pa.", "The formation energy is relative to ferromagnetic hcp Gd, tetragonal Pa and O₂ molecules.", "The relaxed crystal is itself among the listed phases, one built by analogy with a form of YU₂O₆.", "The magnetic order is undecided, since the lowest states are too close to rank with confidence.", "r²SCAN puts the filled 5f levels of protactinium too high and the empty ones too low, which can close a gap, and then makes its magnetic order unreliable. Such salts are usually insulators, so the real crystal may well have a gap.", "Spin–orbit coupling's change in the states at the Fermi level is so large that it may come from a sharp peak in the density of states, and is then unreliable."]}, "run_times": {"relaxation_and_ground_state": ["The learned potential PET-OMat, first guess at the structure, which DFT may not use (9 atoms): 7 s on 4 vCPUs (AMD EPYC).", "r²SCAN single point, 6 runs (9 atoms, spin-polarised): from 9 s (72 k-points) to 29 s (240 k-points, light settings) on 4 vCPUs, summing to 95 s.", "r²SCAN single point, 13 runs (spin-polarised): from 5 s (18 atoms, 120 k-points, light settings) to 48 s (36 atoms, 72 k-points, light settings) on 16 vCPUs, summing to 2.6 min.", "r²SCAN relaxation (9 atoms, 320 k-points, spin-polarised, 6 steps): 12 s on 16 vCPUs (AMD EPYC).", "r²SCAN single point with band energies, 3 runs (9 atoms, 960 k-points, spin-polarised): from 17 s (bands at 17 k-points) to 32 s (bands at 11 k-points) on 16 vCPUs, summing to 67 s.", "r²SCAN single point with density of states (9 atoms, 144 k-points, 1,152-point k-mesh for the density of states, spin-polarised): 22 s on 16 vCPUs (Intel Xeon).", "r²SCAN+SOC single point with density of states (9 atoms, 144 k-points, 1,152-point k-mesh for the density of states): 22 s on 16 vCPUs (AMD EPYC).", "Together these used 81 vCPU-minutes."]}}